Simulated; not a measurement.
{"formula": "C10H15LiO2S", "space_group": "P-1", "property": "effective masses", "method": {"name": "r²SCAN+rVV10 without spin–orbit coupling or phonons, as the bare bands' conductivity masses, averaged over each edge's carriers at 300 K", "program": "The DFT code and BoltzTraP2 26.3.1"}, "notes": ["A carrier's mass is the harmonic mean over directions.", "The distance to the next band is the least at one k-point, among the states within 0.1 eV of the edge.", "A density-of-states mass gives the effective density of states at 300 K, and can lie under the conductivity mass where a band isn't parabolic.", "Values are capped at 50 mₑ. A heavier mass is only rough, and the interpolation's noise can make it far too light.", "Coordinates of k are in the reciprocal axes of the conventional cell.", "The remaining notes are on the crystal's structure and ground state.", "In a crystal of molecules, the gap in r²SCAN+rVV10 was typically 35 to 45% narrower than by G₀W₀ in our tests."], "structure": {"cell": {"a": 8.164, "b": 8.022, "c": 9.783, "alpha": 100.91, "beta": 108.53, "gamma": 112.99}, "sites": [["Li", "2i", 0.0889, 0.4276, 0.4558], ["H", "2i", 0.0498, 0.0345, 0.1509], ["H", "2i", 0.0723, 0.7199, 0.0688], ["H", "2i", 0.0762, 0.2712, 0.1717], ["H", "2i", 0.1223, 0.119, 0.6829], ["H", "2i", 0.1496, 0.95, 0.5568], ["H", "2i", 0.2736, 0.8628, 0.959], ["H", "2i", 0.2821, 0.09, 0.0185], ["H", "2i", 0.3175, 0.4489, 0.0541], ["H", "2i", 0.3368, 0.8856, 0.4554], ["H", "2i", 0.3602, 0.7606, 0.2988], ["H", "2i", 0.3781, 0.9284, 0.7731], ["H", "2i", 0.3782, 0.247, 0.4941], ["H", "2i", 0.4397, 0.1736, 0.8573], ["H", "2i", 0.4381, 0.1442, 0.3512], ["H", "2i", 0.4526, 0.3761, 0.3767], ["C", "2i", 0.0078, 0.868, 0.8205], ["C", "2i", 0.0173, 0.3441, 0.8748], ["C", "2i", 0.0616, 0.6481, 0.2749], ["C", "2i", 0.0751, 0.4467, 0.6724], ["C", "2i", 0.145, 0.9921, 0.6676], ["C", "2i", 0.2192, 0.4324, 0.9419], ["C", "2i", 0.2318, 0.9643, 0.9184], ["C", "2i", 0.2797, 0.7413, 0.371], ["C", "2i", 0.3207, 0.0238, 0.8065], ["C", "2i", 0.4753, 0.2797, 0.4361], ["O", "2i", 0.021, 0.1688, 0.3373], ["O", "2i", 0.3232, 0.6246, 0.4554], ["S", "2i", 0.3033, 0.525, 0.8179]], "relaxed_in": "r²SCAN+rVV10", "starting_structure": "a measured one from the Crystallography Open Database"}, "values": {"electron_mass_mₑ": 7.2, "electron_masses_by_direction_mₑ": {"at 2° from a": 2.6, "at 16° from c": 27, "normal to the ac plane": "over 50"}, "electron_density_of_states_mass_mₑ": 9.6, "effective_density_of_conduction_states_at_300_K_per_cm3": 7.4e+20, "conduction_bottom_at": "zone-boundary point k = (0.5, 0, 0)", "distance_to_the_next_conduction_band_eV": 0.13, "hole_mass_mₑ": 41, "hole_masses_by_direction_mₑ": {"at 7° from b": 24, "at 22° from [111]": 43, "at 14° from [10−1]": "over 50"}, "hole_density_of_states_mass_mₑ": 18, "effective_density_of_valence_states_at_300_K_per_cm3": 1.9e+21, "valence_top_at": "zone-boundary point k = (0.5, −0.5, 0)", "distance_to_the_next_valence_band_eV": 0.0}, "ground_state": {"method": "r²SCAN+rVV10", "program": "dft", "energy_above_hull_meV_per_atom": 227, "magnetic_order": "none"}, "notes_on_the_results": {"notes": ["The conduction band comes within 0.02 eV of its bottom at the zone-boundary point k = (0.5, −0.5, 0) too.", "Electrons, whose edge lies at the zone-boundary point k = (0.5, 0, 0): 2.65 mₑ at 2° from a, 27.3 at 16° from c and 360 normal to the ac plane, with a harmonic mean of 7.19. Their band comes within 0.02 eV of that edge at the zone-boundary point k = (0.5, −0.5, 0), where the gap counts as direct. Their density-of-states mass, with all bands and valleys, is 9.58 mₑ. At the edge's own wavevector, the next band lies 0.22 eV higher. Among the states within 0.1 eV of the edge, that vertical distance falls to about 0.13 eV.", "Holes, whose edge lies at the zone-boundary point k = (0.5, −0.5, 0): 23.9 mₑ at 7° from b, 43.2 at 22° from [111] and 130 at 14° from [10−1], with a harmonic mean of 41.4. Their density-of-states mass, with all bands and valleys, is 18.0 mₑ. At the edge's own wavevector, the next band lies 0.05 eV lower. Among the states within 0.1 eV of the edge, that vertical distance falls to zero."], "on_the_method": {"known_error": "We have no test on crystals of molecules or on bands as narrow as its electrons' and holes', whose masses depend strongly on the functional, and whose real carriers often hop as small polarons."}}, "run_times": {"this_property": ["r²SCAN+rVV10 single point with band energies, 6 runs (58 atoms, 18 k-points): from 7 s (bands at 1 k-point) to 41 s (bands at 320 k-points) on 16 vCPUs, summing to 2.5 min.", "BoltzTraP2, band interpolation and Boltzmann transport (58 atoms, 6 bands, 580 irreducible k-points): 5 s on 4 vCPUs (AMD EPYC).", "Together these used 41 vCPU-minutes."]}}